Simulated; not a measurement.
{"formula": "BaSe", "space_group": "Pm-3m", "property": "surface energy and band edges", "of": {"face": "(1 1 1)", "termination": "half a plane of Se, with Ba at 1.14 Å beneath it as cut"}, "method": {"name": "r²SCAN+rVV10 on a slab, with HSE06 for the band edges that are marked so", "program": "dft", "known_error": "In our tests on ten faces, ionisation energies were on average 0.4 eV off in HSE06 and 0.8 in r²SCAN, and up to 1.1 and 1.7 too low (MgO), and seven faces' affinities 0.3 and 0.4 eV off on average, and up to 0.9 and 1.2; the surface energy is untested."}, "notes": ["The cut leaves half of one plane on each side, and a face that ends in a whole plane can have very different values.", "The cut breaks 22.2 Ba–Se (3.42 Å) bonds per nm², for the two new faces together.", "The slab is bare and stoichiometric. A learned potential (PET-OMat) chose its cut and starting positions, from which r²SCAN+rVV10 relaxed it, with its middle held. A reconstruction may have been missed.", "The remaining notes are on the crystal's structure and ground state.", "A real form can lie above another if it is made at high pressure or temperature. DFT can also misrank two forms, as r²SCAN puts rutile above anatase, and hcp Co above bcc.", "The gap in r²SCAN+rVV10 is typically 20 to 30% too narrow, by our tests."], "values": {"surface_energy_J_per_m2": 0.65, "ionisation_energy_eV": 4.48, "electron_affinity_eV": 2.89, "ionisation_energy_hse06_eV": 4.7, "electron_affinity_hse06_eV": 2.65, "gap_at_face_eV": 1.6, "tensile_surface_stress_averaged_over_directions_N_per_m": 0.6, "outer_atoms_move_out_from_slab_middle_A": {"Se": -0.03}}, "measured": ["Measured on BaSe (cubic, Fm-3m): electron affinity 0.95 eV (298 K).", "Measured on BaSe (cubic, Fm-3m): ionisation energy 4.7 eV (298 K, photoelectric threshold)."], "structure": {"cell": {"a": 3.953}, "sites": [["Ba", "1a", 0, 0, 0], ["Se", "1b", 0.5, 0.5, 0.5]], "relaxed_in": "r²SCAN+rVV10", "starting_structure": "a calculated one from the Materials Project", "slab": {"atoms": 40, "thickness_A": 22.8, "surface_cell": {"a": 5.59, "b": 9.68, "gamma": 90.0}}}, "ground_state": {"method": "r²SCAN+rVV10", "program": "dft", "energy_above_hull_meV_per_atom": 154, "magnetic_order": "none"}, "notes_on_the_results": {"notes": ["Another cut of this face gives 0.61 J/m².", "The remaining notes are on the crystal's structure and ground state.", "The crystal lies 154 meV per atom above another structure of this formula, a measured one (COD 9008601) in space group Fm-3m."]}, "run_times": {"this_property": ["The learned potential PET-OMat, first guess at the structure, which DFT may not use (2 atoms): 8 s on 4 vCPUs (AMD EPYC).", "The learned potential PET-OMat, screening and relaxations of candidate slabs, 3 runs (at most 128 atoms): from 21 s (1 face) to 2.0 min (8 faces) on 16 vCPUs (AMD EPYC), summing to 2.7 min.", "r²SCAN+rVV10 relaxation in a fixed cell, 9 runs (cell with vacuum): from 8 s (16 atoms, 15 k-points, 2 steps) to 57 s (56 atoms, 6 k-points, 5 steps) on 16 vCPUs (AMD EPYC), summing to 4.8 min.", "r²SCAN+rVV10 relaxation in a fixed cell (12 atoms, 15 k-points, cell with vacuum, 4 steps): 19 s on 4 vCPUs (AMD EPYC).", "r²SCAN+rVV10 single point, 9 runs: from 6 s (2 atoms, 180 k-points) to 29 s (16 atoms, 24 k-points, cell with vacuum) on 4 vCPUs (AMD EPYC), summing to 2.2 min.", "r²SCAN+rVV10 single point, 10 runs (cell with vacuum): from 10 s (28 atoms, 12 k-points) to 51 s (56 atoms, 6 k-points) on 16 vCPUs (AMD EPYC), summing to 3.4 min.", "r²SCAN+rVV10 single point with band energies, 5 runs (cell with vacuum): from 25 s (16 atoms, 24 k-points, bands at 33 k-points) to 1.9 min (56 atoms, 6 k-points, bands at 14 k-points) on 16 vCPUs (AMD EPYC), summing to 5.0 min.", "r²SCAN+rVV10 single point with band energies, 2 runs (2 atoms, bands at 1 k-point): 4 s (108 k-points) and 5 s (128 k-points) on 4 vCPUs (AMD EPYC).", "HSE06 single point (2 atoms, 128 k-points): 6 s on 16 vCPUs (AMD EPYC).", "HSE06 single point, 5 runs (cell with vacuum): from 17 s (12 atoms, 12 k-points) to 2.1 min (40 atoms, 4 k-points) on 16 vCPUs (AMD EPYC), summing to 5.4 min.", "Together these used 5.9 vCPU-hours.", "These runs were for 5 cuts of its faces together."]}}